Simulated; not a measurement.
{"formula": "Y2Pd4ZnSi3", "space_group": "P-4m2", "property": "optical response and colour of a metal", "method": {"name": "r²SCAN", "program": "dft", "known_error": "In our tests on 21 metals, its reflectance near 633 nm missed the measured one by 4 percentage points in the median, but by 19 to 28 in copper, TiN and AuAl₂, and in an earlier test by 38 in VN."}, "notes": ["The spectrum is that of independent particles, without local fields or spin–orbit coupling. The free electrons' damping isn't calculated, but taken as 0.1 eV. The transitions between bands are smeared by 0.1 eV, and their lifetimes, which would smooth peaks and dips, are left out.", "A reflectance is a flat surface's at normal incidence, and the colour is that of its mirror reflection in daylight. They and ε are means over polarisations. The film is free-standing and has that mean ε, and the sunlight is AM1.5G. The sphere is far smaller than the wavelength, and a value for a range is a mean over photon energy.", "The lowest plasmon is taken as the first energy at which ε₁ rises through zero with an ε₂ under 2, or under 5 if that zero is sharp. The strongest peak of energy loss can lie far higher. Over 8 eV ε₁ often grazes zero, so the plasmon can be many eV wide, and another zero could have counted. Its energy hasn't been tested against measurement."], "structure": {"cell": {"a": 4.153, "c": 10.033}, "sites": [["Y", "2g", 0, 0.5, 0.2514], ["Pd", "1a", 0, 0, 0], ["Pd", "1b", 0.5, 0.5, 0], ["Pd", "2g", 0, 0.5, 0.6346], ["Zn", "1c", 0.5, 0.5, 0.5], ["Si", "1d", 0, 0, 0.5], ["Si", "2g", 0, 0.5, 0.8686]], "relaxed_in": "r²SCAN", "starting_structure": "a calculated one from the Alexandria database"}, "values": {"unscreened_plasma_energy_of_free_electrons_eV": 4.63, "least_unscreened_plasma_energy_over_polarisations_eV": 3.69, "polarisation_of_plasmon_and_onset": "across c", "lowest_plasmon_eV": 15.41, "interband_onset_eV": null, "reflectance_percent": {"450 nm": 41, "550 nm": 51, "633 nm": 54, "650 nm": 57}, "permittivity_at_633_nm": {"ε1": -5.1, "ε2": 9.6}, "interband_ε2": {"0.5 eV": 89, "0.75 eV": 48, "1 eV": 26, "1.25 eV": 19, "1.5 eV": 15, "2 eV": 9.3, "3 eV": 6.6, "5 eV": 7.1}, "plasmonic_quality_−ε1/ε2_at_633_nm": 0.53, "colour_CIELAB": {"L*": 76, "a*": -1, "b*": 10, "C*": 10}, "sunlight_absorbed_by_an_opaque_piece_percent": 37, "daylight_through_a_10_nm_film_percent": 41, "width_of_hyperbolic_range_eV": 0.0, "absorption_of_a_small_sphere_in_water_um2_per_um3": {"400 to 700 nm": 27, "700 to 1350 nm": 6.2}, "mean_interband_ε2_from_800_to_2500_nm": 34}, "ground_state": {"method": "r²SCAN", "program": "dft", "energy_above_hull_meV_per_atom": 34, "magnetic_order": "none"}, "notes_on_the_results": {"notes": ["The free electrons' plasma energy is 4.63 eV (5.0 across c and 3.7 along c). The plasmon is given for light polarised across c, where the crystal conducts best. That polarisation's ε₁ first rises through zero at 3.14 eV, but with an ε₂ of 6.7 that is too damped to count as a plasmon. The lowest zero that is sharp, or has little loss, is the plasmon at 15.41 eV.", "Up to 8 eV, the mean ε₂ of the transitions between bands has a local peak of 9.0 at 4.0 eV. For light polarised across c, the ε₂ of the transitions between bands is already over 1 at 0.3 eV, the lowest energy that is looked at, so no onset is given. A clear window, in which it stays under 1 just above the plasmon, is looked for only where the plasmon lies under 5 eV.", "At 633 nm, by axis, ε is −2.5 + 9.3i across c and −10 + 10i along c. Depending on the polarisation, it reflects 48% across c and 68% along c, a contrast of 21 points by the unrounded values.", "The absorption of a small sphere of it in water has no strong, clear peak between 0.5 and 5 eV, but rises to 56 μm² per μm³ by 5 eV. The sphere's plasmon needs ε₁ near −3.5 and a small ε₂.", "From 5.09 eV to 7.22 eV, ε₁ is negative for one polarisation and positive for another, and that is the widest of several such stretches. But to count as hyperbolic it has to be larger in size than ε₂ in both, and no such range is 0.05 eV wide. Within that stretch it comes nearest at 5.80 eV, where ε is 0.93 + 6.0i across c and −1.4 + 5.9i along c."]}, "run_times": {"this_property": ["r²SCAN single point with independent-particle optics (10 atoms, 384 k-points, 192-point k-mesh for the optics, 145 bands, k·p interpolation between the k-points): 95 s on 4 vCPUs (AMD EPYC)."]}}